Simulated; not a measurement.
{"molecule": "Ta(NtBu)(NMe2)2", "what": "The cross section and rate for the ionisation of (tert-butylimido)bis(dimethylamido)tantalum by electrons, with its polarisability, in the gas", "formula": "C8H21N3Ta", "ligands": {"NtBu": "tert-butylimido", "NMe2": "dimethylamido"}, "about": "Each species is calculated as one molecule in vacuum, in its lowest form found. Molecules are chosen to fill series, and some have never been made.", "series": ["The ions of M(NtBu)(NMe2)2, in the gas", "The ions of Ta(NtBu)X2, in the gas", "The ions of Ta(NtBu)(NMe2)ₙ, in the gas"], "method": {"structure": "The lowest form found of the neutral, a doublet, from starts that the learned potential OrbMol-v2 proposed. It was relaxed in ωB97X-D3(BJ), in PySCF.", "cross_section": "The binary-encounter-Bethe (BEB) model of Kim and Rudd (Phys. Rev. A 50, 3954), a formula with no fitted constant, on the binding and kinetic energies of Hartree–Fock orbitals from PySCF 2.15.1. Those are in def2-TZVP. The level with the largest share (100%) of the orbital that ωB97X-D3(BJ)'s ion lacks is moved to ωB97M-V's vertical ionisation energy, as is any that lies above that, and the others keep Hartree–Fock's energies, which are often too deep. The rates depend strongly on those levels, so they're rougher than the peak. It's the total over all the ions that a collision gives, but leaves out excitation followed by autoionisation. Orbitals of like energies are listed together. Atoms beyond Ne have that basis uncontracted, and SBKJC core potentials, after Huo and Kim (Chem. Phys. Lett. 319, 576). Ionisation from those cores is left out.", "on_G₀W₀'s_levels": "The same sum, on ωB97X-D3(BJ)'s orbitals in that basis, with their binding energies from PySCF's G₀W₀ (density-fitted, by analytic continuation), and with no level moved. Each estimates a band of the photoelectron spectrum, without spin–orbit coupling, though beyond about 20 eV a real band often breaks up into satellites. Levels that DFT puts deeper than 40 eV only keep DFT's energies, and are marked so. A level's make-up is Löwdin's, in the free atoms' orbitals. Each spin has levels of its own, which only roughly stand for the ion's multiplets.", "dipole_and_polarisability": "ωB97M-V without its VV10 term, in PySCF, with all electrons in x2c-TZVPPall and diffuse functions. The polarisability is the electronic part alone, from the dipole in small static fields."}, "checks_against_measurements": ["On 1 measured peak cross section of a transition metal's compound, BEB on Hartree–Fock's levels is off by 0.30 Å² (2.0%), but that is too few to judge. BEB on G₀W₀'s levels is off by 9.7%.", "The rates, and the cross sections away from the peak, aren't checked.", "On 23 measured first photoelectron bands of transition metals' compounds (mostly closed shells), G₀W₀ is off by a mean of 0.25 eV (2.6%) and at most 0.7 eV, which passes the limit of 5% that was set beforehand. Their deeper levels aren't checked.", "On 16 measured polarisabilities (of hydrides, halides, three metallocenes and OsO4), ωB97M-V is off by a mean of 0.31 Å³ (3.6%), which passes the limit of 6% that was set beforehand, as do its trends. It had no case like this one, so this counts as unchecked."], "vertical_ionisation_energy_eV": {"ωB97M-V": 6.43, "PBE0-D3(BJ)": 6.39, "r²SCAN-D4": 6.44, "B2GP-PLYP-D3(BJ)": 6.25}, "Hartree–Fock_orbitals_[binding_eV,kinetic_eV,electrons]": [[8.1, 28.6, 1, "moved to the ionisation energy"], [8.7, 36.9, 1], [9.0, 41.4, 1], [9.5, 42.2, 2], [9.6, 37.2, 1], [9.8, 37.0, 1], [10.1, 39.9, 2], [12.4, 38.7, 2], [12.6, 33.2, 2], [12.8, 37.0, 2], [13.0, 41.2, 2], [13.3, 38.1, 2], [13.5, 28.3, 2], [13.8, 33.9, 2], [14.2, 33.5, 2], [14.4, 27.2, 4], [14.7, 27.4, 4], [15.9, 26.9, 4], [16.3, 32.8, 4], [16.5, 32.9, 2], [16.9, 26.0, 4], [16.9, 30.2, 2], [17.7, 29.0, 2], [19.3, 40.4, 2], [22.6, 40.0, 4], [24.9, 34.7, 4], [25.9, 36.9, 4], [25.9, 46.9, 2], [30.7, 41.7, 2], [32.1, 47.1, 4], [47.4, 47.7, 1], [48.9, 45.7, 3], [49.7, 45.6, 2], [87.6, 35.9, 2], [305.6, 436.0, 16], [422.4, 601.9, 6]], "BEB_cross_section_Å²": {"8 eV": 0.324, "10 eV": 1.0, "12 eV": 2.38, "15 eV": 5.23, "20 eV": 12.2, "30 eV": 22.5, "50 eV": 31.1, "70 eV": 33.0, "100 eV": 32.2, "200 eV": 25.6, "500 eV": 15.0, "1000 eV": 9.1}, "its_peak": {"eV": 74, "Å²": 33.1}, "BEB_rate_coefficient_for_Maxwellian_electrons_m³_per_s": {"kT = 2 eV": {"value": 1.5e-15, "with_the_methods'_highest_and_lowest_ionisation_energies": [1.5e-15, 1.6e-15]}, "kT = 3 eV": {"value": 8.7e-15, "with_the_methods'_highest_and_lowest_ionisation_energies": [8.7e-15, 9e-15]}, "kT = 5 eV": {"value": 4.8e-14, "with_the_methods'_highest_and_lowest_ionisation_energies": [4.8e-14, 4.9e-14]}, "kT = 10 eV": {"value": 2.3e-13, "with_the_methods'_highest_and_lowest_ionisation_energies": [2.3e-13, 2.3e-13]}}, "on_G₀W₀'s_levels": {"G₀W₀_levels_[binding_eV,kinetic_eV,electrons,make-up]": [[6.5, 27.8, 1, "66% Ta 5d, 32% Ta 6s"], [8.2, 41.7, 3, "73% N 2p"], [8.2, 44.1, 1, "68% N 2p"], [8.9, 39.6, 4, "54% N 2p, 24% Ta 5d"], [11.3, 41.8, 2, "38% C 2p, 30% N 2p"], [11.7, 35.0, 4, "56% C 2p, 26% H 1s"], [11.8, 42.4, 2, "39% C 2p, 30% N 2p"], [12.1, 39.4, 2, "34% N 2p, 29% C 2p"], [12.7, 29.1, 2, "57% C 2p, 42% H 1s"], [12.9, 34.2, 2, "54% C 2p, 34% H 1s"], [13.2, 33.7, 2, "50% C 2p, 32% H 1s"], [13.5, 27.8, 4, "57% C 2p, 34% H 1s"], [13.9, 28.1, 4, "59% C 2p, 38% H 1s"], [14.7, 27.6, 4, "66% C 2p, 24% H 1s"], [14.9, 33.7, 3, "49% C 2p, 21% H 1s"], [15.2, 34.3, 3, "47% C 2p, 27% N 2p"], [15.5, 26.3, 4, "52% C 2p, 26% H 1s"], [15.5, 30.5, 2, "49% C 2p, 24% H 1s"], [16.1, 29.4, 2, "46% C 2p, 23% H 1s"], [17.1, 40.6, 2, "31% C 2p, 22% H 1s"], [20.0, 41.0, 4, "31% H 1s, 22% C 2s"], [21.9, 35.5, 4, "48% C 2s, 33% H 1s"], [22.1, 47.8, 2, "33% N 2s, 22% C 2s"], [22.9, 38.0, 4, "48% C 2s, 31% H 1s"], [25.9, 41.9, 2, "50% C 2s, 20% N 2s"], [27.2, 47.7, 4, "42% N 2s, 27% C 2s"], [43.6, 46.5, 2, "98% Ta 5p", "DFT's"], [44.3, 45.8, 4, "96% Ta 5p", "DFT's"], [78.4, 36.4, 2, "96% Ta 5s", "DFT's"], [279.7, 435.5, 16, "99% C 1s", "DFT's"], [391.4, 601.4, 6, "100% N 1s", "DFT's"]], "BEB_cross_section_Å²": {"8 eV": 0.296, "10 eV": 1.67, "12 eV": 3.41, "15 eV": 7.46, "20 eV": 15.9, "30 eV": 27.5, "50 eV": 36.5, "70 eV": 38.2, "100 eV": 36.8, "200 eV": 28.9, "500 eV": 16.8, "1000 eV": 10.1}, "its_peak": {"eV": 70, "Å²": 38.2}, "BEB_rate_coefficient_for_Maxwellian_electrons_m³_per_s": {"kT = 2 eV": 2.1e-15, "kT = 3 eV": 1.2e-14, "kT = 5 eV": 6.3e-14, "kT = 10 eV": 2.9e-13}, "agreement": "Its first level, at 6.54 eV, is 2% above ωB97M-V's vertical ionisation energy. Its peak is 15% above that on Hartree–Fock's levels, and its rate at kT = 3 eV is 38% above theirs."}, "in_ωB97M-V": {"dipole_moment_D": 2.26, "mean_polarisability_Å³": 26.9}, "atoms_in_ωB97X-D3(BJ)_Å": "Ta 0.000 0.000 0.000; C -0.710 3.631 1.510; C 0.065 3.199 0.256; C 1.528 3.658 0.361; C -0.585 3.809 -0.996; N 0.034 1.764 0.143; H -0.257 3.183 2.409; H -1.756 3.294 1.445; H -0.704 4.727 1.627; H 2.091 3.343 -0.531; H 1.595 4.755 0.450; H 2.006 3.204 1.244; H -1.627 3.465 -1.089; H -0.040 3.496 -1.900; H -0.581 4.911 -0.948; C -1.170 -2.359 1.495; N -1.037 -0.913 1.451; C -1.730 -0.270 2.555; H -0.639 -2.834 0.652; H -2.229 -2.673 1.434; H -0.747 -2.780 2.427; H -1.331 -0.610 3.530; H -1.612 0.821 2.496; H -2.812 -0.503 2.537; C 1.094 -2.124 -1.859; N 1.013 -0.700 -1.581; C 1.734 0.088 -2.567; H 2.141 -2.482 -1.851; H 0.543 -2.709 -1.104; H 0.660 -2.372 -2.846; H 2.806 -0.185 -2.590; H 1.655 1.158 -2.330; H 1.325 -0.074 -3.583", "run_times": ["ωB97X-D3(BJ) relaxations of a neutral species, with its vibrations, and its single points in four functionals and with spin–orbit coupling, and its ions at that structure, its Hartree–Fock orbitals and its dipole in small fields, in PySCF (33 atoms): 5,278 s on 16 vCPUs (AMD EPYC).", "ωB97X-D3(BJ) single points of a neutral and its cation, with the neutral's Hartree–Fock orbitals and G0W0 levels, in PySCF (33 atoms): 1,322 s on 16 vCPUs (AMD EPYC)."]}